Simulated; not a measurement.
{"formula": "PbZnIn2O6", "space_group": "R3", "property": "spin–orbit splittings at the band edges", "method": {"name": "r²SCAN with spin–orbit coupling", "program": "dft", "known_error": "In our tests on 11 semiconductors with no atom heavier than tellurium, r²SCAN's split-off energies were typically 5% under the measured ones (in Carrier and Wei, arXiv:cond-mat/0403409), while its gaps are usually too narrow, and its spin splittings have had only one test against measurement (Sakano et al., arXiv:1205.3005)."}, "notes": ["The bands, and so the gap, were made self-consistent with spin–orbit coupling, with no atom moved.", "The remaining notes are on the crystal's structure and ground state.", "The gap of an oxide of Zn, Cd, In or tetravalent Sn in r²SCAN is often half the real one."], "values": {"r²SCAN_gap_without_the_coupling_eV": 0.91, "r²SCAN_gap_with_the_coupling_eV": 0.91, "valence_top_at": "Γ", "conduction_bottom_at": "Γ", "valence_spin_splitting_meV": 0, "valence_spin_splitting_coefficient_α_eV_Å": "under 0.05", "conduction_spin_splitting_meV": 0, "conduction_spin_splitting_coefficient_α_eV_Å": "under 0.05"}, "structure": {"cell": {"a": 5.476, "c": 14.501}, "sites": [["Pb", "3a", 0, 0, 0], ["Zn", "3a", 0, 0, 0.4944], ["In", "3a", 0, 0, 0.2128], ["In", "3a", 0, 0, 0.7146], ["O", "9b", 0.0071, 0.7027, 0.1079], ["O", "9b", 0.0396, 0.3725, 0.2734]], "relaxed_in": "r²SCAN", "starting_structure": "a calculated one from the Alexandria database"}, "ground_state": {"method": "r²SCAN", "program": "dft", "energy_above_hull_meV_per_atom": 33, "magnetic_order": "none"}, "notes_on_the_results": {"notes": ["Without the coupling, neither edge is a threefold level that lies clear of the other bands, so no split-off energy is given.", "Spins at the valence edge: the band's two branches lie within 1 meV of each other. Near Γ they have no splitting that is linear in k, or one with a coefficient under 0.05 eV Å. The fit gives about 0.039, which is too small to be resolved here.", "Spins at the conduction edge: the band's two branches lie within 1 meV of each other. Near Γ they have no splitting that is linear in k, or one with a coefficient under 0.05 eV Å. The fit gives about 0.014, which is too small to be resolved here."]}, "run_times": {"this_property": ["r²SCAN+SOC single point with band energies (10 atoms, 5×5×5 k-mesh, with a search for the band edges over many further k-points): 16 s on 16 vCPUs (Intel Xeon)."]}}